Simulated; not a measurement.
{"formula": "Tl4HgU3O12", "space_group": "Im-3m", "property": "effective masses", "method": {"name": "r²SCAN without spin–orbit coupling or phonons, as the bare bands' conductivity masses, averaged over each edge's carriers at 300 K", "program": "The DFT code and BoltzTraP2 26.3.1"}, "notes": ["The distance to the next band is the least at one k-point, among the states within 0.1 eV of the edge.", "Spin–orbit coupling splits a degenerate valence top, and in our tests on nine cubic crystals made the holes' density-of-states mass 1.8 times lighter.", "The calculated cell is nearly 4 copies of a smaller one. That folds the bands, so the next band can be the same one, brought from another wavevector.", "In reality an actinide's 5f bands are much changed by spin–orbit coupling and by correlation, which are left out, so the figures for any edge that is made of them are only a rough guide.", "The remaining notes are on the crystal's structure and ground state.", "Where empty 5f levels set the gap, that in r²SCAN can be far narrower than a hybrid functional's, and we haven't tested it against measurement.", "With spin–orbit coupling a gap in r²SCAN is usually too narrow, so it needn't be nearer the real one than the gap without."], "caution": "Some of these results are doubtful; see the notes after them.", "values": {"electron_mass_mₑ": 6.5, "electron_density_of_states_mass_mₑ": 7.0, "effective_density_of_conduction_states_at_300_K_per_cm3": 4.6e+20, "distance_to_the_next_conduction_band_eV": 0.0, "hole_mass_mₑ": 1.0, "hole_density_of_states_mass_mₑ": 2.3, "effective_density_of_valence_states_at_300_K_per_cm3": 8.6e+19, "distance_to_the_next_valence_band_eV": 0.0}, "structure": {"cell": {"a": 8.677}, "sites": [["Tl", "8c", 0.25, 0.25, 0.25], ["Hg", "2a", 0, 0, 0], ["U", "6b", 0, 0.5, 0.5], ["O", "12d", 0.25, 0, 0.5], ["O", "12e", 0.2758, 0, 0]], "relaxed_in": "r²SCAN", "starting_structure": "a calculated one from the Alexandria database"}, "ground_state": {"method": "r²SCAN", "program": "dft", "energy_above_hull_meV_per_atom": 14, "magnetic_order": "none"}, "notes_on_the_results": {"notes": ["Two bands meet at the conduction bottom, to within 5 meV.", "Three bands meet at the valence top, to within 5 meV."], "on_the_method": {"known_error": "We have no test on bands as narrow as its electrons', whose masses depend strongly on the functional, and whose real carriers often hop as small polarons."}}, "run_times": {"this_property": ["r²SCAN single point with band energies (20 atoms, 3×3×3 k-mesh, bands at 16 k-points): 21 s on 4 vCPUs (Intel Xeon).", "r²SCAN single point with band energies, 5 runs (20 atoms, 3×3×3 k-mesh): from 13 s (bands at 59 k-points) to 41 s (bands at 320 k-points) on 16 vCPUs (Intel Xeon), summing to 2.0 min.", "BoltzTraP2, band interpolation and Boltzmann transport (20 atoms, 9 bands, 176 irreducible k-points): 8 s on 4 vCPUs (AMD EPYC).", "Together these used 35 vCPU-minutes."]}}